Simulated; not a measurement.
{"formula": "MnHfSe4", "space_group": "P2/m", "property": "magnetic moments under pressure", "method": {"name": "r²SCAN+rVV10, from cells of slightly less and more volume with the shape and atoms relaxed, at 0 K", "program": "dft", "known_error": "In our tests of r²SCAN on three strongly magnetic metals, the net moment's fall with pressure was within 12% of the measured one in two of them, but three times too small in YFe₂, and in 29 crystals whose d ln m/d ln V was 1 or more, another meta-GGA found no magnetic order in half, and typically differed by a factor of two in the rest."}, "notes": ["Its molecules, chains or layers are only weakly bound to one another, so the modulus, and any slope per GPa, is rough.", "The values leave out spin–orbit coupling.", "The remaining notes are on the crystal's structure and ground state.", "r²SCAN+rVV10 can give a metal moments that are too large, or that the real one lacks, and can choose the wrong order."], "caution": "The crystal's structure or ground state is in some doubt; see the notes after the results.", "structure": {"cell": {"a": 6.256, "b": 3.669, "c": 6.072, "beta": 90.54}, "sites": [["Mn", "1a", 0, 0, 0], ["Hf", "1e", 0.5, 0.5, 0], ["Se", "2m", 0.3185, 0, 0.7443], ["Se", "2n", 0.1489, 0.5, 0.2397]], "relaxed_in": "r²SCAN+rVV10", "starting_structure": "a calculated one from the Alexandria database"}, "values": {"log_moment_slope_with_log_volume": 0.32, "hydrostatic_bulk_modulus_GPa": 28.7}, "ground_state": {"method": "r²SCAN+rVV10", "program": "dft", "energy_above_hull_meV_per_atom": 55, "magnetic_order": "antiferromagnetic", "kind_of_order_is_decided_in_this_method": false}, "notes_on_the_results": {"notes": ["With 2% less and more volume (steps of 0.02 in ln V), and the shape and atoms relaxed, in the same magnetic order, the pressure changes by +0.63 and −0.52 GPa, which is a bulk modulus of 28.7 GPa. Each 1% of volume changes a by 0.15%, b by 0.13% and c by 0.71%, and the angles too.", "The integral of the spin density's size, which is 0.69 μB per atom, changes by −0.66% when squeezed and by +0.62% when stretched, so d ln m/d ln V is 0.32.", "The remaining notes are on the crystal's structure and ground state.", "The magnetic order is undecided, since the lowest states are too close to rank with confidence.", "The ground state's bands, in r²SCAN+rVV10, touch or overlap only slightly, and that functional can close a real gap.", "Spin–orbit coupling takes the ground state's density of states at the Fermi level from 0.04 to 0.16 per eV per atom."]}, "run_times": {"this_property": ["r²SCAN+rVV10 relaxation in a fixed cell, 9 runs (12 atoms, 324 k-points, spin-polarised): from 27 s (1 step) to 1.9 min (3 steps) on 16 vCPUs, summing to 8.9 min."]}}